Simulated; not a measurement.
{"formula": "CuRuF7", "space_group": "Imma", "property": "dielectric response", "method": {"name": "r²SCAN finite displacements for the vibrations and the Born charges, by forces and Berry phases, and HSE06 perturbation theory for the electronic permittivity, at 0 K, in its magnetic order and averaged over that order's domains", "program": "dft", "known_error": "In our tests of this method on magnetic insulators in which HSE06 gave a value, most of them with a U, the electronic permittivity was typically 5% from the measured one (12 crystals, whose mean errors reached 10%), and the static one typically 7% (15, many measured at room temperature, whose mean errors reached 21%), but no tested crystal had a moment on a 4d or 5d metal."}, "notes": ["Perturbation theory here doesn't take r²SCAN with spin, so the electronic permittivity is HSE06's, on the same structure.", "The indices and the reflectance, at normal incidence, hold well below the gap and above the vibrations, and the polarisability is by Clausius and Mossotti's relation. A single permittivity is a mean over directions, and the single index and the reflectance follow from the mean electronic permittivity. The principal indices are listed lowest first, and the birefringence is their spread.", "Tensors have x along a and y in the plane of a and b, and a Born tensor is that of the atom at its site's listed position, with a row for each direction of the field. An element's sites are numbered in the structure's order.", "The listed frequencies are harmonic, at Γ and transverse, with each degenerate set given once. Stability away from Γ wasn't calculated.", "The remaining notes are on the crystal's structure and ground state.", "r²SCAN can choose the wrong magnetic order, or give one to a crystal that really has none."], "caution": "Some of these results are doubtful; see the notes after them.", "structure": {"cell": {"a": 7.013, "b": 11.051, "c": 6.851}, "sites": [["Cu", "4c", 0.25, 0.25, 0.25], ["Ru", "4a", 0, 0, 0], ["F", "4e", 0, 0.25, 0.3334], ["F", "8h", 0, 0.0315, 0.7361], ["F", "16j", 0.1894, 0.1193, 0.0385]], "relaxed_in": "r²SCAN", "starting_structure": "a guess, made by putting other elements into another crystal's structure, and relaxing or resizing it with learned potentials"}, "values": {"static_permittivity": 4.85, "electronic_permittivity": 2.45, "ionic_permittivity": 2.4, "refractive_index": 1.56, "principal_refractive_indices": [1.539, 1.565, 1.589], "birefringence": 0.05, "reflectance_below_the_gap": 0.048, "electronic_polarisability_Å3_per_formula_unit": 10.3, "static_permittivity_tensor": [[4.33, 0, 0], [0, 6.5, 0], [0, 0, 3.72]], "electronic_permittivity_tensor": [[2.45, 0, 0], [0, 2.52, 0], [0, 0, 2.37]], "born_charges_e": [{"site": "Cu", "mean": 2.37, "tensor": [[2.8, 0, 0.32], [0, 2.51, 0], [0.21, 0, 1.8]]}, {"site": "Ru", "mean": 4.49, "tensor": [[4.34, 0, 0], [0, 5.01, 0.47], [0, 1.09, 4.13]]}, {"site": "F1", "mean": -1.07, "tensor": [[-2.02, 0, 0], [0, -0.64, 0], [0, 0, -0.55]]}, {"site": "F2", "mean": -0.77, "tensor": [[-0.44, 0, 0], [0, -0.39, 0.12], [0, 0.16, -1.49]]}, {"site": "F3", "mean": -1.06, "tensor": [[-1.06, -0.82, -0.32], [-0.77, -1.53, -0.41], [-0.34, -0.53, -0.6]]}], "infrared_active_frequencies_cm-1": [53, 63, 114, 145, 151, 163, 194, 198, 207, 223, 224, 233, 275, 284, 316, 319, 320, 414, 590, 596, 607, 615, 699, 710], "permittivity_that_each_adds": [0.32, 0.05, 0.02, 0.21, 0.01, 0.16, 0.0, 0.25, 0.14, 0.3, 0.0, 0.08, 0.0, 0.02, 0.08, 0.0, 0.03, 0.01, 0.31, 0.27, 0.04, 0.0, 0.1, 0.0], "other_optical_frequencies_cm-1": [57, 67, 71, 83, 91, 118, 141, 148, 159, 176, 230, 232, 246, 247, 257, 277, 278, 310, 323, 505, 526, 565, 586, 594, 604, 655, 655], "highest_polar_longitudinal_frequency_cm-1": 747}, "ground_state": {"method": "r²SCAN", "program": "dft", "energy_above_hull_meV_per_atom": 0, "magnetic_order": "antiferromagnetic"}, "notes_on_the_results": {"notes": ["Of the 2.40 that the ions add to the mean permittivity, 0.32 comes from the vibration at 53 cm⁻¹ (kinetic energy 45% F, 41% Ru and 14% Cu), 0.31 from that at 590 cm⁻¹ (73% F and 18% Ru) and 0.30 from that at 223 cm⁻¹ (79% F and 15% Cu). The polar vibrations' mean frequency, weighted by what each adds and taken over inverse squares, is 121 cm⁻¹.", "The lowest optical vibration's kinetic energy is 45% F, 41% Ru and 14% Cu, and the highest one's 70% F and 30% Ru.", "Where the gap without exact exchange is narrow or closed, as it is here, HSE06's electronic permittivity can be far off.", "The structure's symmetry forbids piezoelectricity.", "For comparison, the crystal was relaxed again and calculated wholly in PBEsol, with a U of 7 eV on Cu and 3.5 eV on Ru. Its volume there is 6.2% larger. Its gap on the k-mesh is then 2.02 eV. That gives a mean electronic permittivity of 2.55 and a static one of 5.43, with the lowest vibration at 37 cm⁻¹. That relaxation, and any run in PBEsol with phonons or Berry phases, count in this record's times, but not in its values.", "The remaining notes are on the crystal's structure and ground state.", "In its magnetic order, a distortion strains the crystal by up to 0.7% and shifts atoms by up to 0.03 Å, which is averaged out in the structure that is given.", "Without a U, the gap in r²SCAN of a compound with moments on an open d shell can be several times too narrow.", "The ground state leaves out spin–orbit coupling, which is strong on Ru, and can change or remove the moments, and with them the order and any gap."]}, "run_times": {"this_property": ["r²SCAN finite-difference Γ-point phonons with their ground state (18 atoms, 96 k-points, spin-polarised): 18 min on 16 vCPUs (Intel Xeon).", "r²SCAN single point with Berry-phase polarisation, 28 runs (18 atoms, 6×6×6 k-mesh, spin-polarised): 25 to 94 s each on 16 vCPUs, summing to 24 min.", "HSE06 single point (18 atoms, 36 k-points, spin-polarised): 66 s on 16 vCPUs (Intel Xeon).", "HSE06 DFPT permittivity and Born charges with their ground state (18 atoms, 36 k-points, further k-points of its own for the field's response, spin-polarised): 9.1 min on 32 vCPUs (AMD EPYC).", "PBEsol+U single point, 4 runs (18 atoms, spin-polarised): from 14 s (24 k-points, light settings) to 17 s (32 k-points) on 4 vCPUs (AMD EPYC), summing to 60 s.", "PBEsol+U single point (18 atoms, 144 k-points, spin-polarised): 23 s on 16 vCPUs (AMD EPYC).", "PBEsol+U search for the lowest filling of the orbitals, 2 runs (18 atoms, spin-polarised, light settings): 13 s (2×2×2 k-mesh) and 16 s (16 k-points) on 4 vCPUs (AMD EPYC).", "PBEsol+U relaxation, 2 runs (18 atoms, spin-polarised): 11 s (48 k-points, 2 steps) and 19 s (32 k-points, 8 steps) on 16 vCPUs (AMD EPYC).", "PBEsol+U single point with band energies, 3 runs (18 atoms, 144 k-points, spin-polarised): from 19 s (bands at 17 k-points) to 34 s (bands at 117 k-points) on 16 vCPUs (AMD EPYC), summing to 87 s.", "PBEsol+U DFPT Γ-point phonons, permittivity and Born charges with their ground state (18 atoms, 60 k-points, further k-points of its own for the field's response, spin-polarised): 2.8 min on 16 vCPUs (Intel Xeon).", "Together these used 18 vCPU-hours."]}}